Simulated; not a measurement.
{"formula": "Sc3Ag2In4", "space_group": "C2/m", "property": "Bader charges", "method": {"name": "r²SCAN, with Bader's analysis of the density", "program": "our DFT code", "known_error": "In our tests on over 100 crystals, our DFT code's and VASP's mean charges of an element differed by 0.01 e in the median, and by about 0.3 e at most, in perchlorates, where our DFT code's match a calculation with all the electrons."}, "notes": ["Sites are numbered by element in the order of the structure's list, and are given only where an element's atoms differ by 0.05 e or more.", "A Bader charge is not an oxidation state: in a salt it's usually smaller, and in an alloy it also counts how the atoms share the space.", "Our own script averages the atoms' charges, and gives any maximum of the density on a bond between two like atoms of a non-metal or metalloid to those atoms.", "Electrons between the atoms, as in an electride, count as an atom's unless the density has a maximum there."], "caution": "The crystal's structure or ground state is in some doubt; see the notes after the results.", "values": {"mean_charges_e": {"Sc": 1.39, "Ag": -0.89, "In": -0.6}, "charges_of_unlike_sites_e": {"In1": -0.57, "In2": -0.62}, "mean_basin_volumes_Å3": {"Sc": 13.5, "Ag": 24.2, "In": 26.0}}, "structure": {"cell": {"a": 10.519, "b": 4.781, "c": 8.879, "beta": 120.16}, "sites": [["Sc", "2a", 0, 0, 0], ["Sc", "4i", 0.3351, 0, 0.3364], ["Ag", "4i", 0.3898, 0, 0.7189], ["In", "4i", 0.0568, 0, 0.3845], ["In", "4i", 0.2775, 0, 0.9348]], "relaxed_in": "r²SCAN", "starting_structure": "a calculated one from the Alexandria database"}, "ground_state": {"method": "r²SCAN", "program": "our DFT code", "energy_above_hull_meV_per_atom": 30, "magnetic_order": "ferromagnetic", "kind_of_order_is_decided_in_this_method": false}, "notes_on_the_results": {"notes": ["The remaining notes are on the crystal's structure and ground state.", "The magnetic order is undecided, since the lowest states are too close to rank with confidence. DFT often gives a metal weak moments that the real one lacks, so this one's may not be real."]}, "run_times": {"this_property": ["Our DFT code, r²SCAN single point with Bader charges (9 atoms, 480 k-points, spin-polarised): 52 s on 16 vCPUs (AMD EPYC)."]}}